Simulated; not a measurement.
{"step": "MoOCl4* → MoCl4* + O*", "covered_by": "CH3*, 8 in the cell, or 6.5 a nm²", "face": "tetragonal MoSi₂(112)", "about": "Part of a network of reactions for the thermal atomic layer deposition of MoSi2 on itself. The slab was cut from the crystal at rev-vdW-DF2's lattice (a = 3.215, c = 7.867 Å), and is 8.3 Å thick, with its lowest 57% of atoms held and Si outermost. In rev-vdW-DF2 it had the lowest surface energy of 19 endings of 9 low-index faces that aren't polar, each in its smallest cell, at chemical potentials midway between those of the film's equilibria with its two neighbouring solids. In rev-vdW-DF2's tests of this slab with Cl, CO and an adatom, a finer k-mesh than the energies' moved an energy of adsorption by up to 0.02 eV (1.8%), a wider cell (where the site was the same) by 0.03 eV (2.3%), and more held layers by 0.09 eV (7.4%), where the percentages are of those energies' mean size. Its outer atoms shift off their symmetric places, in patterns that lie within 0.02 eV a cell of one another. The film is taken to be this form of the crystal, though it may grow in another, or be amorphous.", "method": "Plane-wave PAW DFT in our DFT code. rev-vdW-DF2 made the structures and vibrations, from starts that learned potentials proposed, and r²SCAN+rVV10, optB88-vdW and RPBE are single points on those structures. optB88-vdW is close kin to rev-vdW-DF2, so their agreement shows little. RPBE has no dispersion, so it binds large fragments too weakly, to the slab and to each other. A star marks what is adsorbed. Energies are electronic, with no zero-point energy unless they say so. PET-MAD ran with D3 dispersion. The slab is Mo24Si60, with its lowest 48 atoms held, in a cell of 1.24 nm² by 27.5 Å, with a dipole correction. Its k-mesh is 2×2 shifted for structures and 3×3 for energies, which are extrapolated from a Gaussian smearing of 0.2 eV. Each energy had a search for lower electronic states. rev-vdW-DF2's also tested for a magnet, and the other methods have spin only where it found one. In a bond or a structure the slab's atoms are marked (s) and the layer's (l), and z is from the slab's highest atom under the layer alone. Atoms count as bonded within 1.22 times the sum of their covalent radii plus 0.1 Å, and hollows of different stacking aren't told apart. Wavenumbers are with the slab held still, so by the reduced mass the stretch of a bond to one of its atoms is too low, by up to about half where that atom is much the lighter. The layer is held still too, so the stretch of a heavy atom's bond to one of its light atoms can be several times too low. The layer's copies are spectators, and whatever the equation names is added to them. Every structure has that same count, which stay whole on the slab but are arranged anew, and its energy is taken against the layer alone, as its own search arranged it, which needn't be the lowest way. What is added can squeeze the spectators into the rest of a small cell, which can cost more than on a wide face at this coverage. Only a metal atom that is added, bare or in a complex, may bond to spectators, and not if one of its ligands is their like. Any other bond to one counts as another species, and so as another step. Whether such a layer would form, or last at a process's temperature, isn't tested here. Each reactant and product is at its lowest found, in a cell of its own with the whole layer. But MoOCl4* was sought by landing the free molecule, so a lower form may lie behind a barrier. A path may pass through such a form, and the values still count from the given one.", "the_layer_alone_in_rev-vdW-DF2": {"copies_by_their_bonds": {"C to 1 Si": 7, "C to 1 Mo and 1 Si; H to 1 Mo": 1}, "it_rebuilds_the_face": "It moves atoms of the slab by up to about 1.2 Å."}, "search": "The learned potential PET-MAD began 18 scans and 40 guesses with the bonds half made, tried tops in 80 further arrangements of the spectators, and refined the lowest. DFT tried 4 of its lowest paths, and a lower one may exist. Moves between sites, of the spectators too, are taken to be faster than the step.", "known_errors": ["Against 15 barriers of small molecules on Ru, Rh, Ir and NiAl, derived from measurements (three are those of functionals that match molecular beams, one of them RPBE), the mean absolute error was 0.41 eV (46% of the mean size) in rev-vdW-DF2, 0.50 (55%) in r²SCAN+rVV10, 0.35 (39%) in optB88-vdW and 0.16 (18%) in RPBE. On average rev-vdW-DF2 put the 7 from the gas 0.56 eV (77%) too low, the 5 splittings on the surface 0.29 eV (31%) too low and the 3 recombinations 0.28 eV (22%) too high. In rev-vdW-DF2, 29 differences between them of over 0.2 eV (0.87 on average) were 58% off, and 86% had the right sign. So rev-vdW-DF2 missed our pass mark (0.2 eV and 25%, with differences under 50% off and 85% right in sign). RPBE met it. Trends between faces are barely tested. No measured case had a halogen, a precursor or a large ligand, or was on Mo or a silicide.", "In all 26 whole reactions that were checked against tabulated enthalpies (of metal halides, carbonyls and RuO₄), all four methods put the way from the gaseous precursor to the film too far uphill, by a mean 1.6 to 1.9 eV a molecule (47% to 57% of the mean size). Their spread doesn't show this error, and how it's shared among the steps is unknown.", "That check is of clean faces. Among spectators only two values were checked, water's binding among O on Ru and CO's barrier to burning among O on Rh (with 0.44 of a layer, against the measured 0.5), and the mean absolute error was 0.18 eV (20% of the mean size) in rev-vdW-DF2, 0.33 (37%) in r²SCAN+rVV10, 0.18 (21%) in optB88-vdW and 0.27 (30%) in RPBE. These are too few for a pass.", "A lower arrangement may exist. A fragment that is no step's reactant has seldom had such a start.", "Of 161 random states and tops on covered faces, a search twice as long from another seed found one lower by over 0.1 eV for 29 (18%), by 1.12 eV at most, and only a higher one for 25. It found one for 1 of the 2 that had none.", "In 14 random cases with no spin in the narrower cells, VASP's r²SCAN+rVV10 gave the saddles' heights over their two ends within 0.008 eV of this program's on average (1.0% of their mean size), and 0.04 eV at worst."], "outcome": "The top is a saddle that was converged on DFT's forces, with a negative curvature along its mode. DFT relaxations from its two sides gave the structures before and after it. Those could stop at 0.05 eV/Å, so either may be a shelf and no true minimum.", "top_above_the_reactants_eV": {"covered": {"r²SCAN+rVV10": 1.51, "optB88-vdW": 1.44, "RPBE": 0.86}}, "top_above_the_free_molecule_eV": {"covered": {"r²SCAN+rVV10": -0.29, "optB88-vdW": -0.28, "RPBE": 2.51, "signs": "differ"}}, "rates": {"about": "By transition-state theory, at kT/h over the highest in free energy of the top and the two sides, with no tunnelling, diffusion or count of equivalent paths. Where two fragments meet, a constant is per site, and is to be multiplied by both coverages. The adsorbate's atoms vibrate harmonically on a rigid slab, with imaginary modes and those under 50 cm⁻¹ raised to that, which understates the entropy of what is loosely bound. They leave out the layer's own vibrations and the entropy of its arrangements. The products apart have no energy here, so no rise to them is counted.", "°C": [200, 300, 400], "forward": {"rev-vdW-DF2_zero_point_change_to_the_top_eV": -0.02, "rev-vdW-DF2_prefactor_over_the_top_at_300_°C_per_s": "3.7e+13", "log10_rate_constant_per_s": {"rev-vdW-DF2": [-2.8, 0.1, 2.1], "r²SCAN+rVV10": [-2.3, 0.5, 2.4], "optB88-vdW": [-1.5, 1.1, 3.0], "RPBE": [4.6, 6.2, 7.4], "range": [7.4, 6.1, 5.3], "range_without_RPBE": [1.3, 1.0, 0.9]}}, "from_the_gas": {"about": "Of an ideal gas that is trapped at every collision, and then either leaves or takes this step, on 15 sites a nm². It assumes a free way to where the path begins, which may be a ready hole in the layer, so the real chance may be orders of magnitude lower.", "collisions_per_site_and_s_at_10_Pa": [5100.0, 4600.0, 4300.0], "log10_chance_per_collision_if_the_way_in_is_free": {"rev-vdW-DF2": [-6.3, -6.0, -5.8], "r²SCAN+rVV10": [-2.7, -3.0, -3.2], "optB88-vdW": [-2.8, -3.1, -3.3], "RPBE": [-32.5, -27.6, -24.2], "range": [29.8, 24.6, 21.0], "range_without_RPBE": [3.6, 3.0, 2.6]}}}, "in_rev-vdW-DF2": {"apart": {"MoOCl4*": "Mo to 1 Mo and 2 Si; Cl to 1 Si (×2); O to 1 Mo and 1 Si", "MoCl4*": "Mo to 1 Mo and 2 Si; Cl to 1 Si (×2)"}, "along_the_path": {"before": {"eV_against_the_top_on_the_structures_mesh": -1.51, "parting_Mo1–O6_Å": 2.09, "bonded": "Mo to 1 Mo and 2 Si; Cl to 1 Si (×2); O to 1 Mo and 1 Si"}, "top": {"eV_against_the_top_on_the_structures_mesh": 0.0, "parting_Mo1–O6_Å": 3.42, "bonded": "Mo to 1 Si; O to 1 Mo and 1 Si"}, "after": {"eV_against_the_top_on_the_structures_mesh": -0.2, "parting_Mo1–O6_Å": 3.87, "bonded": "Mo to 1 Si; O to 1 Mo and 1 Si"}}, "at_the_top": {"bonds_to_the_slab_Å": {"Mo1–Si(s)": [2.62], "O6–Si(s)": [1.63], "O6–Mo(s)": [2.03]}, "own_bonds_Å": {"Mo1–Cl2": 2.23, "Mo1–Cl3": 2.28, "Mo1–Cl4": 2.29, "Mo1–Cl5": 2.34}, "bader_charge_e": -1.73, "bader_charges_e": {"Mo1": 1.52, "Cl2": -0.44, "Cl3": -0.47, "Cl4": -0.48, "Cl5": -0.47, "O6": -1.39}, "work_function_eV": {"the_layer_alone": 4.03, "with_it": 5.16}, "moment_of_the_cell_μB": 1.07, "wavenumbers_cm-1": "10 50 61 79 82 88 94 123 145 164 191 225 309 351 376 386 419 724", "to_the_nearest_spectators_Å": ["Cl4–H(l) 2.31", "Cl3–H(l) 2.34", "Cl2–H(l) 2.47"], "structure_Å": "Mo1 0.00 0.00 2.22; Cl2 0.11 -2.23 2.24; Cl3 2.03 0.89 2.74; Cl4 -2.05 0.99 1.94; Cl5 -0.47 0.29 4.49; O6 -2.18 -1.59 0.11; Si(s) 0.38 0.95 -0.20; Mo(s) -1.29 -0.71 -1.50; Si(s) -3.14 -2.89 0.29; H(l) -4.34 1.13 1.72; H(l) 3.53 0.56 0.98; H(l) -0.42 -4.62 1.93"}}, "notes": ["The clean face's top is no saddle.", "In RPBE the reactant lies above the free molecule at this structure, so barriers and rates from that state mean little there."], "doubts": ["The barrier to getting through the layer from the gas has no estimate here, and may be what limits this step.", "Some of these results are doubtful; see the notes after them."], "notes_on_the_results": {"doubts": ["MoOCl4*, with the layer, moves an atom of the slab by about 1.04 Å, so it doesn't simply lie on the face as that was cut.", "In rev-vdW-DF2 1 of 6 starts of MoOCl4* didn't stay as they were. The lowest of those became MoOCl3* + Cl*, 0.30 eV below the given state, which may be short-lived.", "MoOCl4* on the clean face moves distant atoms of the slab by up to 0.46 Å, so its energy may include a change of the face itself.", "On PET-MAD 17 of 64 starts of MoOCl4* on the clean face broke up, so it may split as it lands. Its state is only the lowest that stayed whole.", "MoCl4*, with the layer, moves an atom of the slab by about 1.5 Å, so it doesn't simply lie on the face as that was cut.", "On PET-MAD 25 of 112 starts of MoCl4* on the clean face broke up, so it may split as it lands. Its state is only the lowest that stayed whole.", "On a rigid slab the saddle has no imaginary mode, so its lowest one is left out of the rates.", "The top, with the layer, moves an atom of the slab by about 0.99 Å, so it doesn't simply lie on the face as that was cut.", "The clean face's top moves distant atoms of the slab by up to 0.54 Å, so its energy may include a change of the face itself."]}, "run_times": ["a search for a fragment's layers with the learned potential PET-MAD (156 atoms): 6,639 s on 16 vCPUs (AMD EPYC).", "anneals by molecular dynamics, and relaxations with a learned potential, and not DFT (116 atoms): 93 s on one shared H100.", "relaxations with a learned potential, and not DFT (116 atoms): 1 s on one shared H100.", "rev-vdW-DF2 relaxation of a slab in our DFT code, 5 runs (116 atoms): 142 to 281 s each on 16 vCPUs (AMD EPYC).", "rev-vdW-DF2 single point on a slab in our DFT code, with a search for lower electronic states, 3 runs (116 atoms): 44 to 306 s each on 16 vCPUs (AMD EPYC, Intel Xeon).", "a search for a fragment's poses with the learned potential PET-MAD (90 atoms): 503 s on 16 vCPUs (AMD EPYC).", "a search for a step's saddles with the learned potential PET-MAD, 2 runs (90 to 122 atoms): 2,173 to 3,196 s each on 16 vCPUs (AMD EPYC, Intel Xeon).", "a search for a fragment's poses among spectators with the learned potential PET-MAD (122 atoms): 2,846 s on 16 vCPUs (Intel Xeon).", "rev-vdW-DF2 search for a saddle and its ends in our DFT code, with the learned potential PET-MAD choosing the steps (122 atoms): 3,611 s on 16 vCPUs (AMD EPYC).", "r²SCAN+rVV10 single point on a slab in our DFT code, with a search for lower electronic states (116 atoms): 129 s on 16 vCPUs (AMD EPYC).", "optB88-vdW single point on a slab in our DFT code, with a search for lower electronic states (116 atoms): 40 s on 16 vCPUs (AMD EPYC).", "RPBE single point on a slab in our DFT code, with a search for lower electronic states (116 atoms): 132 s on 16 vCPUs (Intel Xeon).", "rev-vdW-DF2 single point on a slab in our DFT code, with a search for lower electronic states (122 atoms): 453 s on 32 vCPUs (Intel Xeon).", "r²SCAN+rVV10 single point on a slab in our DFT code, with a search for lower electronic states (122 atoms): 942 s on 32 vCPUs (Intel Xeon).", "optB88-vdW single point on a slab in our DFT code, with a search for lower electronic states (122 atoms): 417 s on 32 vCPUs (Intel Xeon).", "RPBE single point on a slab in our DFT code, with a search for lower electronic states (122 atoms): 112 s on 32 vCPUs (AMD EPYC).", "rev-vdW-DF2 force constants of an adsorbate by finite differences in our DFT code (122 atoms): 839 s on 16 vCPUs (AMD EPYC)."]}